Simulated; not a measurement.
{"material": "monolayer MoSSe (S side down) on Au(110)", "family": "contacts to monolayer semiconductors", "design": {"channel": "S-down-MoSSe", "contact": "Au", "face": "(110)"}, "system": "monolayer MoSSe (S side down) on Au(110)", "channel": "MoSSe (S side down)", "contact": "Au", "contact_structure": "fcc", "contact_face": "(110)", "method": "One unstrained sheet on a slab of the contact, relaxed in r²SCAN+rVV10 by our DFT code, with 0.1 eV of Gaussian smearing, from a structure that the learned potential PET-MAD had chosen and relaxed. The free sheet's HSE06 band edges, with spin–orbit shifts from r²SCAN in VASP, are placed by the electrostatic potential at the sheet's innermost atoms. The values are the cells' weighted mean.", "check_against_measurements": {"summary": "Against published spectra of 18 monolayers on clean conductors (such as those of Bruix et al.), hole barriers were 0.20 eV off (root mean square, and 0.64 at worst), and the change from one channel to another 0.13 eV off, while three monolayer transistors' electron barriers (Xing et al. and Liu et al.) were 0.16 to 0.63 eV under the calculated ones. The change from one contact to another is much less sure: in those spectra it was 0.23 eV off, no better than predicting no change (0.20), and in devices, mostly of thicker flakes that were calculated as one sheet, it was 0.34 eV off against 0.42, a gain that rests on one laboratory's series, with only 5 of 14 large calculated changes measured at half their size or more. One more measured contact gave no result, as its relaxation didn't settle. A later comparison, with one spectrum each of MoSSe, WSSe, PtTe₂, phosphorene, arsenene and PbI₂ (such as that of Sakano et al.), was worse: their hole barriers were 0.38 eV off (0.73 for phosphorene), and a change of channel 0.41 eV, against 0.73 for predicting none. Beyond those, only the dichalcogenides of Mo and W, PtSe₂, InSe and GaSe were compared. The other properties, the metallic compounds and most of the other contacts weren't.", "properties": {"electron barrier": {"bar": "missed, with an error of 0.23 eV in a change of contact in spectra, against 0.20 for predicting no change, though it met the bar in devices and, over all the spectra, for a change of channel", "least_change_taken_as_resolved": "0.45 eV"}, "hole barrier": {"bar": "missed, with an error of 0.23 eV in a change of contact in spectra, against 0.20 for predicting no change, though it met the bar in devices and, over all the spectra, for a change of channel", "least_change_taken_as_resolved": "0.45 eV"}}, "failed": {"a barrier's change between two contacts, against spectra": "an error in a change of 0.23 eV, against a bar of 0.40 and 0.20 for predicting no change, though it beat that against devices"}}, "limits": "This is an ideal, clean and static contact to an undoped sheet, unlike a metal that is evaporated straight onto one. The free sheet's edges are moved rigidly, which leaves out the contact's screening of the gap and the mixing of their states. Barriers read from transistors can be far lower. Only pure Fe, Co and Ni have spin, and no charge density wave is looked for, though a contact's free top layer can relax into one. The sheet can shift one thin slab's work function by up to about 0.3 eV.", "notes": ["its edges are moved with the potential at its middle, so once carriers enter a band that lies on one side, the barriers can be off by about 0.3 eV"], "caution": "Some of these results are doubtful; see the notes after them.", "definitions": "The electron barrier is the sheet's conduction edge less the Fermi level, and the hole barrier the Fermi level less its valence edge. The spacing is between the two facing planes of atoms. The work of separation parts the two without letting either relax.", "free_sheet": {"structure": "Janus 2H", "lattice_A": [3.237, 3.237], "ionisation_energy_eV": 6.376, "electron_affinity_eV": 4.429}, "values": {"electron_barrier_eV": 0.358, "hole_barrier_eV": 1.589, "work_function_of_slab_underside_eV": 5.046, "vacuum_level_change_on_adding_sheet_eV": -0.978, "rigid_work_of_separation_J_per_m2": 0.842, "spacing_between_outer_planes_A": 2.453}, "cells": [{"contact_thickness": "6 planes", "contact_strains": [-0.0132, -0.0331], "area_A2": 45.36, "weight": 0.5, "values": {"electron_barrier_eV": 0.31, "hole_barrier_eV": 1.637, "work_function_of_slab_underside_eV": 4.968, "vacuum_level_change_on_adding_sheet_eV": -0.953, "rigid_work_of_separation_J_per_m2": 0.791, "spacing_between_outer_planes_A": 2.452}, "largest_force_eV_per_A": 0.021, "structure_from_learned_potential": {"cell_A": [[0.0, 5.606, 0.0], [-8.092, -2.803, 0.0], [0.0, 0.0, 27.236]], "symbols": ["Mo", "S", "Se", "Mo", "S", "Se", "Mo", "S", "Se", "Mo", "S", "Se", "Mo", "S", "Se", "Au", "Au", "Au", "Au", "Au", "Au", "Au", "Au", "Au", "Au", "Au", "Au", "Au", "Au", "Au", "Au", "Au", "Au", "Au", "Au", "Au", "Au", "Au", "Au"], "positions_A": [[-6.488, 3.829, 18.533], [-6.512, 5.691, 17.008], [-6.49, 5.684, 20.235], [-3.247, 3.817, 18.545], [-3.282, 5.681, 17.006], [-3.256, 5.691, 20.221], [-4.887, 6.62, 18.545], [-4.849, 8.484, 17.006], [-4.876, 8.494, 20.222], [-0.022, 3.813, 18.557], [-0.02, 5.681, 17.025], [-0.02, 5.699, 20.218], [-1.645, 6.633, 18.533], [-1.62, 8.494, 17.009], [-1.642, 8.486, 20.236], [-0.0, -0.004, 14.585], [-4.012, -0.002, 14.579], [-0.003, 2.798, 14.516], [-4.082, 2.801, 14.576], [-6.066, 1.398, 13.113], [-2.027, 4.201, 13.112], [-6.061, -1.394, 13.112], [-2.032, 1.409, 13.111], [-4.046, 0.0, 11.552], [0.0, 2.803, 11.552], [-4.046, 2.803, 11.552], [0.0, 5.606, 11.552], [-2.023, 4.204, 10.007], [-6.069, -1.402, 10.007], [-2.023, 1.402, 10.007], [-6.069, 1.402, 10.007], [0.0, 2.803, 8.389], [-4.046, 2.803, 8.389], [0.0, 0.0, 8.389], [-4.046, 0.0, 8.389], [-6.069, -1.402, 7.0], [-2.023, 1.402, 7.0], [-6.069, 1.402, 7.0], [-2.023, 4.204, 7.0]]}, "structure_after_dft": {"cell_A": [[0.0, 5.606, 0.0], [-8.092, -2.803, 0.0], [0.0, 0.0, 27.236]], "symbols": ["Mo", "S", "Se", "Mo", "S", "Se", "Mo", "S", "Se", "Mo", "S", "Se", "Mo", "S", "Se", "Au", "Au", "Au", "Au", "Au", "Au", "Au", "Au", "Au", "Au", "Au", "Au", "Au", "Au", "Au", "Au", "Au", "Au", "Au", "Au", "Au", "Au", "Au", "Au"], "positions_A": [[-6.484, 3.814, 18.485], [-6.506, 5.68, 16.958], [-6.489, 5.674, 20.191], [-3.246, 3.807, 18.495], [-3.275, 5.671, 16.962], [-3.254, 5.681, 20.182], [-4.878, 6.611, 18.494], [-4.849, 8.475, 16.961], [-4.872, 8.484, 20.183], [-0.017, 3.805, 18.502], [-0.016, 5.67, 16.97], [-0.016, 5.687, 20.179], [-1.639, 6.617, 18.485], [-1.619, 8.483, 16.959], [-1.636, 8.477, 20.192], [-0.001, 0.005, 14.502], [-4.029, 0.002, 14.518], [-0.001, 2.802, 14.5], [-4.065, 2.805, 14.519], [-6.068, 1.399, 13.117], [-2.024, 4.202, 13.116], [-6.064, -1.39, 13.109], [-2.031, 1.414, 13.111], [-4.046, 0.0, 11.547], [0.0, 2.803, 11.547], [-4.046, 2.803, 11.547], [0.0, 5.606, 11.547], [-2.023, 4.204, 10.068], [-6.069, -1.402, 10.068], [-2.023, 1.402, 10.068], [-6.069, 1.402, 10.068], [0.0, 2.803, 8.468], [-4.046, 2.803, 8.468], [0.0, 0.0, 8.468], [-4.046, 0.0, 8.468], [-6.069, -1.402, 7.116], [-2.023, 1.402, 7.116], [-6.069, 1.402, 7.116], [-2.023, 4.204, 7.116]]}}, {"contact_thickness": "7 planes", "contact_strains": [-0.0132, -0.0331], "area_A2": 45.36, "weight": 0.5, "values": {"electron_barrier_eV": 0.407, "hole_barrier_eV": 1.541, "work_function_of_slab_underside_eV": 5.125, "vacuum_level_change_on_adding_sheet_eV": -1.002, "rigid_work_of_separation_J_per_m2": 0.892, "spacing_between_outer_planes_A": 2.454}, "largest_force_eV_per_A": 0.01, "structure_from_learned_potential": {"cell_A": [[0.0, 5.606, 0.0], [-8.092, -2.803, 0.0], [0.0, 0.0, 28.771]], "symbols": ["Mo", "S", "Se", "Mo", "S", "Se", "Mo", "S", "Se", "Mo", "S", "Se", "Mo", "S", "Se", "Au", "Au", "Au", "Au", "Au", "Au", "Au", "Au", "Au", "Au", "Au", "Au", "Au", "Au", "Au", "Au", "Au", "Au", "Au", "Au", "Au", "Au", "Au", "Au", "Au", "Au", "Au", "Au"], "positions_A": [[-6.487, 3.828, 20.069], [-6.513, 5.69, 18.544], [-6.491, 5.682, 21.77], [-3.247, 3.815, 20.081], [-3.283, 5.68, 18.542], [-3.257, 5.69, 21.757], [-4.888, 6.619, 20.081], [-4.849, 8.482, 18.541], [-4.877, 8.492, 21.757], [-0.022, 3.811, 20.093], [-0.02, 5.68, 18.562], [-0.021, 5.698, 21.754], [-1.646, 6.632, 20.069], [-1.62, 8.493, 18.545], [-1.643, 8.485, 21.771], [-0.002, -0.001, 16.126], [-4.012, 0.001, 16.119], [-0.004, 2.801, 16.058], [-4.085, 2.805, 16.117], [-6.067, 1.397, 14.652], [-2.028, 4.201, 14.652], [-6.063, -1.394, 14.652], [-2.032, 1.409, 14.65], [-4.046, 0.0, 13.105], [0.0, 2.803, 13.105], [-4.046, 2.803, 13.105], [0.0, 5.606, 13.105], [-2.023, 4.204, 11.533], [-6.069, -1.402, 11.533], [-2.023, 1.402, 11.533], [-6.069, 1.402, 11.533], [0.0, 2.803, 10.011], [-4.046, 2.803, 10.011], [0.0, 0.0, 10.011], [-4.046, 0.0, 10.011], [-6.069, -1.402, 8.381], [-2.023, 1.402, 8.381], [-6.069, 1.402, 8.381], [-2.023, 4.204, 8.381], [-4.046, 2.803, 7.0], [0.0, 0.0, 7.0], [-4.046, 0.0, 7.0], [0.0, 2.803, 7.0]]}, "structure_after_dft": {"cell_A": [[0.0, 5.606, 0.0], [-8.092, -2.803, 0.0], [0.0, 0.0, 28.771]], "symbols": ["Mo", "S", "Se", "Mo", "S", "Se", "Mo", "S", "Se", "Mo", "S", "Se", "Mo", "S", "Se", "Au", "Au", "Au", "Au", "Au", "Au", "Au", "Au", "Au", "Au", "Au", "Au", "Au", "Au", "Au", "Au", "Au", "Au", "Au", "Au", "Au", "Au", "Au", "Au", "Au", "Au", "Au", "Au"], "positions_A": [[-6.482, 3.818, 20.029], [-6.507, 5.68, 18.502], [-6.488, 5.675, 21.738], [-3.244, 3.809, 20.039], [-3.276, 5.673, 18.505], [-3.254, 5.683, 21.728], [-4.881, 6.612, 20.038], [-4.846, 8.477, 18.505], [-4.871, 8.485, 21.728], [-0.016, 3.804, 20.047], [-0.015, 5.672, 18.516], [-0.016, 5.69, 21.723], [-1.642, 6.621, 20.029], [-1.618, 8.484, 18.502], [-1.636, 8.478, 21.739], [-0.0, 0.003, 16.052], [-4.024, 0.002, 16.058], [0.001, 2.802, 16.041], [-4.067, 2.806, 16.058], [-6.069, 1.399, 14.647], [-2.024, 4.201, 14.646], [-6.063, -1.391, 14.638], [-2.027, 1.413, 14.64], [-4.046, 0.0, 13.096], [0.0, 2.803, 13.096], [-4.046, 2.803, 13.096], [0.0, 5.606, 13.096], [-2.023, 4.204, 11.554], [-6.069, -1.402, 11.554], [-2.023, 1.402, 11.554], [-6.069, 1.402, 11.554], [0.0, 2.803, 10.063], [-4.046, 2.803, 10.063], [0.0, 0.0, 10.063], [-4.046, 0.0, 10.063], [-6.069, -1.402, 8.462], [-2.023, 1.402, 8.462], [-6.069, 1.402, 8.462], [-2.023, 4.204, 8.462], [-4.046, 2.803, 7.098], [0.0, 0.0, 7.098], [-4.046, 0.0, 7.098], [0.0, 2.803, 7.098]]}}], "notes_on_the_results": {"notes": ["the sheet is polar, so its ionisation energy and affinity are those of the side that faces the contact; on the free sheet's far side the vacuum level differs from that side's by −0.74 eV, in r²SCAN", "some of the sheet's atoms lie about a bond's length from the contact's, so mixed states may lie in its gap"]}, "run_times": ["starting structure from the learned potential PET-MAD, 2 runs (39 to 43 atoms): 32 to 33 s each on 16 vCPUs (AMD EPYC).", "r²SCAN+rVV10 relaxation in our DFT code, 2 runs (39 to 43 atoms): 132 to 199 s each on 16 vCPUs (AMD EPYC, Intel Xeon).", "r²SCAN+rVV10 single point in our DFT code, 2 runs (39 to 43 atoms): 208 to 271 s each on 16 vCPUs (Intel Xeon).", "r²SCAN+rVV10 single points on the whole and its two parts in our DFT code, 2 runs (39 to 43 atoms): 99 to 225 s each on 16 vCPUs (Intel Xeon)."]}